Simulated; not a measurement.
{"formula": "TlLa2NpO8", "space_group": "P2/m", "property": "relaxed structure and formation energy", "method": {"name": "r²SCAN", "program": "dft", "known_error": "On compounds of Pa to Cm in our tests, with or without rVV10, it missed over 50 measured formation enthalpies by 0.07 to 0.08 eV per atom and 147 volumes by 2.2% on average."}, "notes": ["A learned potential took the relaxation's first steps, and DFT finished it. No distortion of lower symmetry was looked for, except any that an order of spins or orbitals brings, so the crystal may be unstable against one.", "The values with spin–orbit coupling rest on a further run, with no atom moved. All the others leave it out. With Pa to Cm we haven't tested the coupling's effect on the formation energy against measurement, and it can differ much between functionals and between programs.", "The hull is built from a list of measured and predicted phases of these elements, in the same method. Most of those were relaxed by a learned potential and then loosely by DFT, which in a few left the potential's cell as it was.", "In our tests the cohesive energies of Th to Cm missed by up to 1 eV per atom.", "Without spin–orbit coupling, which lowers free atoms of Tl, Pb, Bi and Po, the cohesive energy is too high.", "A label such as O1 counts that element's sites, in the structure's order.", "Our list of phases has no other structure of this formula, so none was compared.", "Neptunium has no stable isotope, so this crystal is radioactive.", "Where empty 5f levels set the gap, that in r²SCAN can be far narrower than a hybrid functional's, and we haven't tested it against measurement.", "With spin–orbit coupling a gap in r²SCAN is usually too narrow, so it needn't be nearer the real one than the gap without."], "values": {"formation_energy_eV_per_atom": -2.753, "energy_above_hull_meV_per_atom": 61, "cohesive_energy_eV_per_atom": 5.84, "band_gap_eV": 1.18, "gap_is_direct": false, "least_direct_gap_eV": 1.46, "density_g_per_cm3": 7.93, "volume_Å3_per_atom": 14.79, "magnetic_order": "none", "formation_energy_with_spin_orbit_eV_per_atom": -2.777, "band_gap_with_spin_orbit_eV": 1.05, "least_direct_gap_with_spin_orbit_eV": 1.24, "dimensions_of_bonding": 3, "is_polar": false, "nearest_neighbours_Å": {"Tl–O": 1.99, "Np–O": 2.01, "La–O": 2.44}, "neighbours": {"Tl": "6 O (2 at 1.99 and 4 at 2.70 Å, the nearest two 180° apart) [2 more O at 3.03 Å]", "La": "8 O at 2.44 to 2.59 Å [distorted LaO₈ cube]", "Np": "8 O (2 at 2.01, 4 at 2.06 and 2 at 2.78 Å)", "O1": "1 Tl at 1.99 Å and 2 La at 2.44 Å", "O2": "2 Np at 2.01 and 2.78 Å and 2 La at 2.46 Å", "O3": "1 Np at 2.06 Å, 2 La at 2.51 and 2.59 Å and 1 Tl at 2.70 Å"}, "shortest_distances_of_other_pairs_Å": {"La–Np": 3.76, "Tl–La": 3.81, "La–La": 3.86, "Tl–Np": 3.95}, "lowest_mixture_of_other_formulas": [{"formula": "La2NpO6", "space_group": "Cc", "share_of_atoms": 0.75, "formation_energy_eV_per_atom": -3.532, "structure_is_by_analogy": true}, {"formula": "Tl2O3", "space_group": "Ia-3", "share_of_atoms": 0.208, "formation_energy_eV_per_atom": -0.783, "structure_is_from": "the Materials Project"}, {"formula": "O2", "space_group": "C2/m", "share_of_atoms": 0.042, "formation_energy_eV_per_atom": -0.028, "structure_is_from": "the Materials Project"}], "energy_above_that_mixture_meV_per_atom": 61}, "structure": {"cell": {"a": 4.123, "b": 7.91, "c": 5.481, "beta": 97}, "sites": [["Tl", "1a", 0, 0, 0], ["La", "2l", 0.5, 0.256, 0.5], ["Np", "1b", 0, 0.5, 0], ["O", "2m", 0.3874, 0, 0.255], ["O", "2n", 0.4269, 0.5, 0.221], ["O", "4o", 0.0555, 0.2987, 0.7696]], "relaxed_in": "r²SCAN", "before_relaxation": {"source": "a calculated one from the Alexandria database", "space_group": "P2/m", "cell": {"a": 4.183, "b": 7.942, "c": 5.511, "beta": 97.32}, "sites": [["Tl", "1a", 0, 0, 0], ["La", "2l", 0.5, 0.2572, 0.5], ["Np", "1b", 0, 0.5, 0], ["O", "2m", 0.3856, 0, 0.259], ["O", "2n", 0.4264, 0.5, 0.2228], ["O", "4o", 0.0574, 0.2996, 0.7684]]}}, "notes_on_the_results": {"notes": ["Through its 6 O, Tl shares edges with 4 La and 2 Np, and corners with 4 La. Through its 8 O, La shares edges with 2 Tl, 4 La and 4 Np, and corners with 2 Tl. Through its 8 O, Np shares edges with 2 Tl, 8 La and 2 Np.", "The formation energy is relative to hcp Tl, double hcp La, α-Np and O₂ molecules.", "No moments survive from a start with parallel spins.", "The band gap is indirect, from the zone-boundary point k = (0, 0.5, 0) to the zone-boundary point k = (0.5, 0, 0). The least direct gap lies at a point near k = (0.5, 0.29, −0.5). Here k is in the reciprocal axes of the conventional cell."]}, "run_times": {"relaxation_and_ground_state": ["The learned potential PET-OMat, first guess at the structure, which DFT may not use (12 atoms): 8 s on 4 vCPUs (AMD EPYC).", "r²SCAN single point, 3 runs (12 atoms): from 9 s (36 k-points) to 71 s (60 k-points, spin-polarised) on 4 vCPUs (Intel Xeon), summing to 2.2 min.", "r²SCAN single point (12 atoms, 60 k-points, spin-polarised): 30 s on 16 vCPUs (Intel Xeon).", "r²SCAN relaxation (12 atoms, 60 k-points, 8 steps): 98 s on 4 vCPUs (Intel Xeon).", "r²SCAN single point with band energies (12 atoms, 60 k-points, bands at 125 k-points): 11 s on 16 vCPUs (Intel Xeon).", "r²SCAN single point with band energies, 2 runs (12 atoms, 60 k-points): 24 s (bands at 8 k-points) and 27 s (bands at 45 k-points) on 4 vCPUs (Intel Xeon).", "r²SCAN+SOC single point with band energies, 2 runs (12 atoms, 36 k-points): 40 s (bands at 15 k-points) and 2.6 min (with a search for the band edges over many further k-points) on 16 vCPUs (Intel Xeon).", "Together these used 82 vCPU-minutes."]}}